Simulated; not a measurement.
{"series": "Scattering at the faces of Ir (fcc), with a thin quenched layer of Si3N4", "what_changes": "the face", "about": "These values are gathered from the members' own records, and the series may have further members that aren't given here. A pair of members is compared in the methods that have both. The methods disagree on it if two put it in opposite orders, each by more than any stated margin, and it's otherwise too close to tell if one is within that margin. Signs are counted likewise. A percentage is null where the mean size is within the margin. Agreement between methods doesn't show that they're right.", "quantities": [{"quantity": "drift_lost", "methods_and_checks": ["Plane-wave PAW DFT in the DFT code gave the probabilities with which the face reflects each Bloch state at the Fermi level of a half-infinite crystal into each other one. Boltzmann's equation then gave what that costs a current along the face, with the crystal's own band velocities and one mean free path for all states. Nothing is fitted. Structures were relaxed in r²SCAN (with rVV10 under a sheet), in cells about 1 nm wide, but for steps and ordered layers. A learned potential first relaxed any defects and roughness, and annealed or melted any cover that was laid at random, which may have ordered. All methods share those structures. Faces and their endings were chosen by their geometry, and not by their energies. drift_lost is 0 for a face that keeps every electron's velocity along it, and 1 for a diffuse one, and it passes 1 where electrons are turned back. One minus it is the specularity that gives a thick film the same resistivity under Fuchs' boundary condition on this crystal's own Fermi surface. That isn't the one that the free-electron formula would fit, nor the share that keeps its wavevector. The added resistivity times the thickness is for one such face on a film that is much thicker than the mean free path, and doesn't depend on that path. Both are means over the current's directions in the face, unless one is named. A point defect's cross-section is the rise in drift_lost over the flat bare face's, times the area for each defect. The atoms are frozen. Left out are roughness on scales beyond the cell, any conduction by surface states or by a covering layer itself, collisions while an electron lingers at the face, and a thin film's own quantised bands. This method missed its lab check. The main method differed from 14 measured rises in resistivity of thin single-crystal films, of 6 elemental metals, by a factor of 1.8 on average (all too low), with a guessed roughness or cover and the other face diffuse. In the one magnet it was over fourfold too low. It differed from 12 measured effects of covering or roughening a face by a factor of 2.0 on average, and on differences between one metal's covers did hardly better than predicting none. Nearly all of those measurements are from one laboratory. No compound has a firm check. Earlier calculations of scattering at faces missed too. For adsorbates in eight small cells, a cutoff of 570 eV, a thicker slab and a denser self-consistent mesh each moved drift_lost by at most 1.5%, four times the summed k-points by at most 3% (but one bare face's by 7%), and a deeper and finer relaxation by at most 6%. Cells 1.5 times as wide moved it by at most 3% for four rough faces and by +13% for an oxidised one, and raised four lone adsorbates' cross-sections by 0 to 23%. A smearing of 0.2 eV can itself change a face's reflections. Quantum wave packets, in tight-binding models fitted to DFT, were run on wide unrelaxed films 4 to 10 nm thick, with a lifetime of 15 fs. Their rise over the bulk's resistivity was the following multiple of this model's for the same finite film: 1.07 to 1.4 for rough Cu(111) and Cu(100), 1.4 to 1.6 for rough Rh(111), 1.6 to 2.4 for rough Mo(100), 0.8 to 0.9 for flat Cu(111), 1.2 to 1.3 for flat Rh(111), and 1.6 to 1.9 for flat Mo(100). On flat Cu(100) they gave a rise of 2 to 4%, where this model gives under 0.5%."], "members": [{"member": "Ir(111)", "note": "Its two samples' drift_lost differs by 0.07.", "r²SCAN": 0.807, "PBEsol": 0.813, "LAK": 0.813, "PBEsol+SOC": 0.818}, {"member": "Ir(100)", "r²SCAN": 0.887, "PBEsol": 0.874, "LAK": 0.889, "PBEsol+SOC": 0.878}], "agreement": {"margin": 0.02, "all methods": {"on_each_member's_sign": {"agree": 2, "disagree": 0}, "on_each_pair's_order": {"agree": 1, "disagree": 0}}, "PBEsol against r²SCAN": {"on_each_member's_sign": {"agree": 2, "disagree": 0}, "on_each_pair's_order": {"agree": 1, "disagree": 0}, "mean_difference": -0.0035, "mean_absolute_difference_as_percent_of_the_mean_size": 1.1, "mean_absolute_difference_in_changes_between_members_as_percent_of_their_mean_size": 23.7}, "LAK against r²SCAN": {"on_each_member's_sign": {"agree": 2, "disagree": 0}, "on_each_pair's_order": {"agree": 1, "disagree": 0}, "mean_difference": 0.004, "mean_absolute_difference_as_percent_of_the_mean_size": 0.5, "mean_absolute_difference_in_changes_between_members_as_percent_of_their_mean_size": 5.0}, "PBEsol+SOC against r²SCAN": {"on_each_member's_sign": {"agree": 2, "disagree": 0}, "on_each_pair's_order": {"agree": 1, "disagree": 0}, "mean_difference": 0.001, "mean_absolute_difference_as_percent_of_the_mean_size": 1.2, "mean_absolute_difference_in_changes_between_members_as_percent_of_their_mean_size": 25.0}}}, {"quantity": "one face's added resistivity times the film's thickness, in µΩ cm nm", "methods_and_checks": ["Plane-wave PAW DFT in the DFT code gave the probabilities with which the face reflects each Bloch state at the Fermi level of a half-infinite crystal into each other one. Boltzmann's equation then gave what that costs a current along the face, with the crystal's own band velocities and one mean free path for all states. Nothing is fitted. Structures were relaxed in r²SCAN (with rVV10 under a sheet), in cells about 1 nm wide, but for steps and ordered layers. A learned potential first relaxed any defects and roughness, and annealed or melted any cover that was laid at random, which may have ordered. All methods share those structures. Faces and their endings were chosen by their geometry, and not by their energies. drift_lost is 0 for a face that keeps every electron's velocity along it, and 1 for a diffuse one, and it passes 1 where electrons are turned back. One minus it is the specularity that gives a thick film the same resistivity under Fuchs' boundary condition on this crystal's own Fermi surface. That isn't the one that the free-electron formula would fit, nor the share that keeps its wavevector. The added resistivity times the thickness is for one such face on a film that is much thicker than the mean free path, and doesn't depend on that path. Both are means over the current's directions in the face, unless one is named. A point defect's cross-section is the rise in drift_lost over the flat bare face's, times the area for each defect. The atoms are frozen. Left out are roughness on scales beyond the cell, any conduction by surface states or by a covering layer itself, collisions while an electron lingers at the face, and a thin film's own quantised bands. This method missed its lab check. The main method differed from 14 measured rises in resistivity of thin single-crystal films, of 6 elemental metals, by a factor of 1.8 on average (all too low), with a guessed roughness or cover and the other face diffuse. In the one magnet it was over fourfold too low. It differed from 12 measured effects of covering or roughening a face by a factor of 2.0 on average, and on differences between one metal's covers did hardly better than predicting none. Nearly all of those measurements are from one laboratory. No compound has a firm check. Earlier calculations of scattering at faces missed too. For adsorbates in eight small cells, a cutoff of 570 eV, a thicker slab and a denser self-consistent mesh each moved drift_lost by at most 1.5%, four times the summed k-points by at most 3% (but one bare face's by 7%), and a deeper and finer relaxation by at most 6%. Cells 1.5 times as wide moved it by at most 3% for four rough faces and by +13% for an oxidised one, and raised four lone adsorbates' cross-sections by 0 to 23%. A smearing of 0.2 eV can itself change a face's reflections. Quantum wave packets, in tight-binding models fitted to DFT, were run on wide unrelaxed films 4 to 10 nm thick, with a lifetime of 15 fs. Their rise over the bulk's resistivity was the following multiple of this model's for the same finite film: 1.07 to 1.4 for rough Cu(111) and Cu(100), 1.4 to 1.6 for rough Rh(111), 1.6 to 2.4 for rough Mo(100), 0.8 to 0.9 for flat Cu(111), 1.2 to 1.3 for flat Rh(111), and 1.6 to 1.9 for flat Mo(100). On flat Cu(100) they gave a rise of 2 to 4%, where this model gives under 0.5%."], "members": [{"member": "Ir(111)", "note": "Its two samples' drift_lost differs by 0.07.", "r²SCAN": 4.73, "PBEsol": 4.78, "LAK": 4.81, "PBEsol+SOC": 5.1}, {"member": "Ir(100)", "r²SCAN": 6.57, "PBEsol": 6.41, "LAK": 6.67, "PBEsol+SOC": 6.75}], "agreement": {"margin": 0.3, "all methods": {"on_each_member's_sign": {"agree": 2, "disagree": 0}, "on_each_pair's_order": {"agree": 1, "disagree": 0}}, "PBEsol against r²SCAN": {"on_each_member's_sign": {"agree": 2, "disagree": 0}, "on_each_pair's_order": {"agree": 1, "disagree": 0}, "mean_difference": -0.055, "mean_absolute_difference_as_percent_of_the_mean_size": 1.9, "mean_absolute_difference_in_changes_between_members_as_percent_of_their_mean_size": 11.4}, "LAK against r²SCAN": {"on_each_member's_sign": {"agree": 2, "disagree": 0}, "on_each_pair's_order": {"agree": 1, "disagree": 0}, "mean_difference": 0.09, "mean_absolute_difference_as_percent_of_the_mean_size": 1.6, "mean_absolute_difference_in_changes_between_members_as_percent_of_their_mean_size": 1.1}, "PBEsol+SOC against r²SCAN": {"on_each_member's_sign": {"agree": 2, "disagree": 0}, "on_each_pair's_order": {"agree": 1, "disagree": 0}, "mean_difference": 0.275, "mean_absolute_difference_as_percent_of_the_mean_size": 4.9, "mean_absolute_difference_in_changes_between_members_as_percent_of_their_mean_size": 10.3}}}]}